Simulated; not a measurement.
{"formula": "Li3La2CeS6", "space_group": "C2/m", "property": "band gap", "method": {"name": "HSE06, without phonons or spin–orbit coupling", "program": "dft", "known_error": "We have no test on such magnets, and in our tests on 44 magnetic insulators of 3d metals HSE06 missed the measured gap by 0.7 eV on average."}, "notes": ["Coordinates of k are in the reciprocal axes of the conventional cell.", "The remaining notes are on the crystal's structure and ground state.", "r²SCAN leaves the 4f electron of trivalent Ce at the Fermi level, which can make an insulator a metal. A partly filled 4f shell has several states in r²SCAN, and a calculation can end in one that is up to 0.1 eV per atom above the lowest.", "r²SCAN can choose the wrong magnetic order, or give one to a crystal that really has none."], "caution": "The crystal's structure or ground state is in some doubt; see the notes after the results.", "structure": {"cell": {"a": 7.172, "b": 12.439, "c": 6.641, "beta": 110.99}, "sites": [["Li", "2a", 0, 0, 0], ["Li", "4g", 0, 0.3402, 0], ["La", "4h", 0, 0.1672, 0.5], ["Ce", "2d", 0, 0.5, 0.5], ["S", "4i", 0.2549, 0, 0.7563], ["S", "8j", 0.2499, 0.3352, 0.7565]], "relaxed_in": "r²SCAN", "starting_structure": "a calculated one from the Alexandria database"}, "values": {"band_gap_eV": 2.71, "gap_type": "direct", "valence_top_at": "zone-boundary point k = (0, 1, 0)", "conduction_bottom_at": "zone-boundary point k = (0, 1, 0)", "least_direct_gap_eV": 2.71}, "ground_state": {"method": "r²SCAN", "program": "dft", "energy_above_hull_meV_per_atom": 56, "band_gap_eV": 0.71, "magnetic_order": "ferromagnetic", "kind_of_order_is_decided_in_this_method": false}, "notes_on_the_results": {"notes": ["Both edges belong to the majority spin.", "The valence bands are as high at Γ, to within 0.01 eV.", "The conduction bands are as low at the zone-boundary point k = (0.5, 0.5, −0.5), to within 0.01 eV.", "The remaining notes are on the crystal's structure and ground state.", "The magnetic order is undecided, since the lowest states are too close to rank with confidence."]}, "run_times": {"this_property": ["HSE06 single point with band energies (12 atoms, 24 k-points, bands at 2 k-points, spin-polarised): 3.7 min on 16 vCPUs (Intel Xeon)."]}}